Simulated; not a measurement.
{"formula": "Rh2PtSn4", "space_group": "C2/m", "property": "plasma frequency and Fermi velocity", "method": {"name": "r²SCAN", "program": "The DFT code and BoltzTraP2 26.3.1", "known_error": "In our tests on 28 metals, its plasma frequencies missed the measured ones by 13% in the median and were mostly too high, most of all in the magnets Fe and FeSn, at 1.7 and 2.6 times the measured."}, "notes": ["BoltzTraP2 interpolated the bands from 403 irreducible k-points. The sums over the Fermi surface are at 300 K, without spin–orbit coupling. The plasma frequency is Drude's, unscreened. All electrons are taken to have one mean free path λ, which isn't calculated. Correlations that make electrons heavier are left out."], "caution": "The crystal's structure or ground state is in some doubt; see the notes after the results.", "structure": {"cell": {"a": 13.329, "b": 3.675, "c": 6.523, "beta": 116.61}, "sites": [["Rh", "4i", 0.2489, 0, 0.2982], ["Pt", "2a", 0, 0, 0], ["Sn", "4i", 0.1017, 0, 0.4701], ["Sn", "4i", 0.3558, 0, 0.031]], "relaxed_in": "r²SCAN", "starting_structure": "a calculated one from the Alexandria database"}, "values": {"plasma_frequency_eV": 4.3, "rms_fermi_velocity_1e5_m_per_s": 6.63, "resistivity_times_mean_free_path_1e-16_ohm_m2": 18.3, "lowest_plasma_frequency_eV": 3.18, "highest_plasma_frequency_eV": 4.91, "resistivity_times_mean_free_path_along_best_axis_1e-16_ohm_m2": 14.8, "resistivity_times_mean_free_path_along_worst_axis_1e-16_ohm_m2": 32.4}, "ground_state": {"method": "r²SCAN", "program": "dft", "energy_above_hull_meV_per_atom": 62, "magnetic_order": "none"}, "notes_on_the_results": {"notes": ["The plasma frequency is 4.91 eV along b, 4.61 at 5° from c and 3.18 at 5° from the normal to the bc plane, with a root mean square of 4.30. On their own k-mesh, these sums have 0.33 states per eV and atom at the Fermi level.", "The resistivity times λ is 14.8 × 10⁻¹⁶ Ω m² along b, 15.4 at 3° from c and 32.4 at 3° from the normal to the bc plane, with a harmonic mean of 18.3.", "The remaining notes are on the crystal's structure and ground state.", "Another structure of this formula, one from Alexandria in space group R-3m, lies 29 meV per atom below the crystal."]}, "run_times": {"this_property": ["r²SCAN single point with band energies, 3 runs (7 atoms, 324 k-points): from 5 s (bands at 146 k-points) to 18 s (bands at 320 k-points) on 16 vCPUs, summing to 39 s.", "BoltzTraP2, band interpolation and Boltzmann transport, 2 runs (7 atoms, 4 bands): 7 s (146 irreducible k-points) and 7 s (403 irreducible k-points) on 4 vCPUs (Intel Xeon).", "Together these used 11 vCPU-minutes."]}}